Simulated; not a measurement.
{"formula": "KBe2B2O4(BO3)", "space_group": "Pmn2_1", "property": "Bader charges", "method": {"name": "r²SCAN, with Bader's analysis of the density", "program": "our DFT code", "known_error": "In our tests on over 100 crystals, our DFT code's and VASP's mean charges of an element differed by 0.01 e in the median, and by about 0.3 e at most, in perchlorates, where our DFT code's match a calculation with all the electrons."}, "notes": ["A Bader charge is not an oxidation state: in a salt it's usually smaller, and in an alloy it also counts how the atoms share the space.", "Our own script averages the atoms' charges, and gives any maximum of the density on a bond between two like atoms of a non-metal or metalloid to those atoms.", "The remaining notes are on the crystal's structure and ground state.", "A real form can lie above another if it is made at high pressure or temperature. DFT can also misrank two forms, as r²SCAN puts rutile above anatase, and hcp Co above bcc.", "The gap in r²SCAN is typically 20 to 30% too narrow, by our tests."], "values": {"mean_charges_e": {"K": 0.89, "Be": 1.76, "B": 2.43, "O": -1.67}, "mean_basin_volumes_Å3": {"K": 20.6, "Be": 1.4, "B": 1.7, "O": 16.5}}, "structure": {"cell": {"a": 7.633, "b": 17.46, "c": 4.373}, "sites": [["K", "2a", 0, 0.135, 0], ["K", "2a", 0, 0.6453, 0.3925], ["Be", "4b", 0.1759, 0.4628, 0.2904], ["Be", "4b", 0.189, 0.9582, 0.9834], ["B", "2a", 0, 0.4908, 0.7978], ["B", "2a", 0, 0.9794, 0.4867], ["B", "4b", 0.1601, 0.8146, 0.0487], ["B", "4b", 0.1657, 0.3069, 0.3948], ["O", "2a", 0, 0.2751, 0.4345], ["O", "2a", 0, 0.492, 0.1102], ["O", "2a", 0, 0.8296, 0.1914], ["O", "2a", 0, 0.9726, 0.8], ["O", "4b", 0.1556, 0.4921, 0.6429], ["O", "4b", 0.1575, 0.9859, 0.3358], ["O", "4b", 0.1954, 0.7378, 0.001], ["O", "4b", 0.2054, 0.3739, 0.272], ["O", "4b", 0.236, 0.1276, 0.467]], "relaxed_in": "r²SCAN", "starting_structure": "a measured one from the Crystallography Open Database"}, "ground_state": {"method": "r²SCAN", "program": "our DFT code", "energy_above_hull_meV_per_atom": 23, "magnetic_order": "none"}, "notes_on_the_results": {"notes": ["The remaining notes are on the crystal's structure and ground state.", "Another structure of this formula, a measured one (COD 4102582) in space group C2/c, lies 14 meV per atom below the crystal."]}, "run_times": {"this_property": ["Our DFT code, r²SCAN single point with Bader charges (52 atoms, 80 k-points): 40 s on 16 vCPUs (AMD EPYC)."]}}